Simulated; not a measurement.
{"formula": "Ba3AlF9", "space_group": "Pnma", "property": "point defect", "of": {"defect": "interstitial F"}, "method": {"name": "r²SCAN supercell at one k-point, searched from several starting structures in PBEsol, corrected for its size, and set against HSE06's band edges", "program": "VASP 6.6.1, with our DFT code for the band edges and the permittivity, and pydefect 0.10.1 for the correction"}, "notes": ["Charges from +1 to −1 were calculated, in a supercell of 104 atoms whose images lie 11.1 Å apart. There, at one mean-value k-point, away from Γ, VASP relaxed eleven defect structures with PBEsol, and then, with r²SCAN, the best at each charge that the defect held. A relaxation stops, often at its first step in the second functional, once it is predicted to gain under 4 meV more in the first or 8 meV in the second, and that gain is counted. One that runs out of steps may have up to 50 meV left. The size correction (after Kumagai and Oba) uses a static permittivity of 8 to 55 by axis.", "The remaining notes are on the crystal's structure and ground state.", "The gap of a halide in r²SCAN is typically 25 to 35% too narrow, by our tests."], "caution": "Some of these results are doubtful; see the notes after them.", "values": {"host_band_gap_eV": 8.95, "stable_charges": [1, 0, -1], "transition_levels": [{"charges": "+1/0", "above_valence_band_eV": 0.8, "below_conduction_band_eV": 8.15}, {"charges": "0/-1", "above_valence_band_eV": 2.23, "below_conduction_band_eV": 6.72}], "formation_energy_with_fermi_level_at_valence_band_top_eV": {"+1": 0.41, "0": 1.21, "-1": 3.44}, "formation_energy_with_fermi_level_in_mid_gap_eV": -1.04, "growth_for_these_energies": {"favours_the_defect": "most", "chemical_potentials_from_elements_at_0_K_eV": {"F": -1.09}, "in_equilibrium_with": ["the phases into which the crystal would decompose, in its place", "F₂ gas at 1000 K and 1 bar"]}, "opposite_growth": {"chemical_potentials_from_elements_at_0_K_eV": {"F": -5.36}, "in_equilibrium_with": ["the phases into which the crystal would decompose, in its place", "elemental Al", "solid BaF₂ from the Materials Project", "solid Ba₃Al₂F₁₂ from the Materials Project"], "adds_to_formation_energy_eV": 4.27}, "unpaired_electrons": {"+1": 0, "0": 1, "-1": 0}, "capture_of_a_carrier": {"charge_before": 0, "captures": "electron", "zero_phonon_line_eV": 6.72, "relaxation_energy_eV": 2.64, "mean_phonon_energy_meV": null, "huang_rhys_factor": null, "classical_barrier_to_nonradiative_capture_eV": null, "emission_peak_if_radiative_eV": 4.08, "emission_width_at_300_K_eV": 0.99}}, "structure": {"cell": {"a": 10.072, "b": 5.543, "c": 14.835}, "sites": [["Ba", "4c", 0.053, 0.25, 0.1015], ["Ba", "4c", 0.1699, 0.25, 0.5429], ["Ba", "4c", 0.2653, 0.25, 0.8202], ["Al", "4c", 0.4788, 0.25, 0.1682], ["F", "4c", 0.1381, 0.25, 0.275], ["F", "4c", 0.3281, 0.25, 0.1011], ["F", "4c", 0.3601, 0.25, 0.6523], ["F", "8d", 0.0458, 0.0179, 0.4071], ["F", "8d", 0.0812, 0.5192, 0.7413], ["F", "8d", 0.1491, 0.0032, 0.9567]], "relaxed_in": "r²SCAN", "starting_structure": "a measured one from the Crystallography Open Database"}, "ground_state": {"method": "r²SCAN", "program": "our DFT code", "energy_above_hull_meV_per_atom": 8, "magnetic_order": "none"}, "notes_on_the_results": {"notes": ["Aligned by the mean electrostatic potential, HSE06's valence-band top lies 1.06 eV below r²SCAN's, and its conduction-band bottom 0.29 eV above r²SCAN's, whose gap is 7.61 eV with the supercell's settings. Unless it is said below, a deep level stays put while those edges move, so its depth changes by that edge's shift.", "At a charge of −1, it has 7 F at 2.52 to 2.95 Å and 4 Ba at 2.64 to 2.91 Å. At a charge of 0, with one unpaired electron and 90% of the atoms' spin on two F, it has 2 F at 1.96 to 2.38 Å, and one F atom has moved 0.8 Å away from it. At a charge of +1, it has 2 F at 1.69 to 1.75 Å.", "These energies put the crystal 8 meV per atom above its competing phases of other formulas, which is within the functional's error, so it is taken as level with them, which narrows the chemical potentials' range or fixes them. From its element at 0 K, whatever else that would form, it costs 1.09 eV less.", "At a charge of 0 the defect can capture an electron from the conduction-band bottom, which frees 6.72 eV. The atoms then rearrange, by 39.1 amu^½ Å in mass-weighted distance, and give 2.64 eV to phonons, so the emission peaks at 4.08 eV. Of that relaxation, 0.65 eV is the correction for the cell's size, mostly for the ions' polarisation beyond it. The motion and its forces are only those within the cell. An atom moves by 1.5 Å or more, so that distance is too long if a like site lies nearer. By the forces that set off that motion, the phonons' mean energy is 50 meV, and so the Huang–Rhys factor is 53. That makes the band 0.86 eV wide at half its height in the cold, and 0.99 eV at 300 K. The two states' parabolas cross 1.6 eV up, which is the classical barrier to capture without light. Any error in HSE06's gap passes into these energies. One pair of parabolas doesn't describe so long a move, so the phonons' energy, the Huang–Rhys factor and the barrier can't be trusted. The electron is taken from its band's edge, though by this method it first traps itself in this crystal, by 0.82 eV, which would lower the zero-phonon line by as much. In our tests in GaN, this method's emission peaks were 0.15 to 0.9 eV too low.", "F₂ is taken as no richer than at 1000 K and 1 bar, and all else is at 0 K. With the Fermi level less than 5.51 eV below the conduction-band bottom its energy is below zero, so it would form until it had pushed the Fermi level back.", "The level (+1/0) lies inside r²SCAN's own valence band, and would leave the gap if it moved with that edge to HSE06's. By this method, the last hole at a charge of +1 is bound hardly more deeply, if at all, than one that traps itself in the perfect crystal, which gains 1.40 eV with its self-interaction avoided. So it may belong or pass to the host, and that charge may not be stable. Each charge's spin was chosen at a k-point that splits degenerate levels, and in PBEsol unless another came close there, so a higher one may be the true one. Only its likeliest places were calculated, so a lower one may have been missed. Only the nearest neighbours are listed, so longer bonds may be left out. HSE06 often makes so wide a gap too narrow, by a few tenths of an eV or, in the widest, by over 2 eV, so levels may lie further from one edge or both than is given, and one just inside the true gap may be missed. The edges' error also passes into the formation energies of charged states, and of those with a shallow or localised carrier."], "on_the_method": {"known_error": "This sort of defect wasn't checked systematically, but donors' levels deeper than 0.1 eV were 0.4 eV from measured ones on average, and anion vacancies' 0.6 eV; formation energies were 0.5 eV off for Schottky and Frenkel pairs, nearly all in halides, and a like calculation of neutral oxygen vacancies was 0.8 eV off."}}, "run_times": {"this_property": ["Our DFT code, r²SCAN single point (52 atoms, 12 k-points): 26 s on 4 vCPUs (AMD EPYC).", "Our DFT code, HSE06 single point (52 atoms, 8 k-points): 2.5 min on 32 vCPUs (AMD EPYC).", "Our DFT code, r²SCAN single point with band energies (52 atoms, 30 k-points, bands at 4 k-points): 21 s on 16 vCPUs (AMD EPYC).", "Our DFT code, r²SCAN DFPT Γ-point phonons, permittivity and Born charges with their ground state (52 atoms, 12 k-points, further k-points of its own for the field's response): 3.6 min on 16 vCPUs (AMD EPYC).", "pydefect, finite-size charge corrections, 13 runs: 2 to 4 s each on 4 vCPUs, summing to 42 s.", "Its runs, timed or not, include those on the perfect crystal, and any on an element, but not those behind its hull of competing phases."]}}